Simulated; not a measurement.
{"formula": "LaNiO3", "space_group": "R-3c", "property": "thermal expansion", "method": {"name": "the quasi-harmonic approximation to first order (Grüneisen's relation), by finite displacements in r²SCAN+U", "program": "The DFT code for the forces and stresses, with our own scripts for the phonons and their sums", "known_error": "In our test of r²SCAN on 24 metals, mostly elements, the mean coefficient near 300 K was typically 10% from the measured one, and nine in ten were within 27%, while along an axis r²SCAN and PBEsol differed by up to 7 × 10⁻⁶/K in seven metals, and by 17 in a layered one."}, "notes": ["The phonons are frozen waves at 2 special wavevectors, in supercells of up to 40 atoms, with the crystal pulled and pushed by up to 0.8%.", "The modes and the stiffness are kept as at 0 K, so above 300 K a real crystal's coefficient usually rises further than these do.", "The full quasi-harmonic approximation, which lets the crystal soften as it swells, is no surer than the first order. Here the full approximation takes each frequency as a straight line in the strain. In our test on seven cubic crystals, a fifth to a third of its rise over the first-order value came from that simplification.", "The listed modes are at the volume of 0 K, and their Grüneisen parameters are for pressure from all sides. A single mode's is less sure than a group's, above all at a low frequency.", "In a metal the axes are much less sure than their mean.", "Left out are defects, melting and other changes of phase, and any anharmonicity beyond the modes' shift with strain.", "The spins are held in their order of 0 K at every temperature, so the change of volume as that order is lost, as in Invar, is left out too, as is their heat capacity.", "Heat's excitation of an ion's low-lying d or f levels isn't calculated, so where such levels are unequally filled the axes can be far off.", "In our test of r²SCAN on magnetic metals, the mean coefficient was 1% too high for Fe, 18% too high for Co, 19% too low for Ni (against values from memory), and 2.4 times the measured one for Cr, which is near its Néel point.", "A mean coefficient is over the directions, and at one temperature unless a range is named. The bulk moduli are Reuss's bound. Those at 0 and 300 K are the static lattice's at those temperatures' volumes, so they have only the softening that comes from swelling. The modes are grouped by frequency, and their Grüneisen parameters are weighted by heat capacity. Those, the thermal pressures and any compliances are at the volume of 0 K with zero-point motion, and the mean coefficient is the thermal pressure over three times the modulus there.", "Wavevectors q are in the reciprocal axes of the conventional cell.", "The remaining notes are on the crystal's structure and ground state.", "r²SCAN+U can choose the wrong magnetic order, or give one to a crystal that really has none."], "caution": "Some of these results are doubtful; see the notes after them.", "values": {"mean_linear_expansion_at_300_K_1e-6_per_K": 10.4, "expansion_by_axis_at_300_K_1e-6_per_K": {"a": 5.3, "b": 5.3, "c": 20}, "thermal_pressure_by_axis_at_300_K_MPa_per_K": {"a": 4.3, "b": 4.3, "c": 7.2}, "compliances_at_0_K_per_TPa": {"S11 + S12": 3.38, "S13": -1.29, "S33": 4.39}, "mean_linear_expansion_by_temperature_1e-6_per_K": {"100 K": 4.9, "200 K": 8.7, "300 K": 10.4, "400 K": 11.2, "500 K": 11.6, "700 K": 12.1, "1000 K": null, "1300 K": null}, "mean_linear_expansion_from_300_to_1000_K_1e-6_per_K": null, "fully_quasi_harmonic_expansion_at_300_K_1e-6_per_K": 11.1, "electrons_part_of_expansion_1e-6_per_K": 0.1, "mean_gruneisen_parameter_at_300_K": 1.73, "mean_frequency_by_third_of_the_modes_cm-1": {"lowest": 132, "middle": 291, "highest": 455}, "gruneisen_parameter_by_third_of_the_modes": {"lowest": 2.1, "middle": 1.4, "highest": 1.7}, "part_of_mean_expansion_by_third_of_the_modes_1e-6_per_K": {"lowest": 4.8, "middle": 2.7, "highest": 2.8}, "thermal_pressure_at_300_K_MPa_per_K": 5.2, "zero_point_swelling_percent_of_volume": 0.76, "volume_at_300_K_Å3_per_atom": 11.54, "density_at_300_K_g_per_cm3": 7.07, "static_bulk_modulus_GPa": 173, "bulk_modulus_at_0_K_GPa": 168, "bulk_modulus_at_300_K_GPa": 163, "heat_capacity_at_constant_pressure_at_300_K_J_per_K_mol_atoms": 21.2, "specific_heat_at_300_K_J_per_g_K": 0.431, "electrons_part_of_heat_capacity_J_per_K_mol_atoms": 0.1, "calculated_wavevectors": [{"at": "q = (0, 1/2, 1/4)", "percent_of_zone": 75.0, "modes_as_cm-1_and_gruneisen_parameter": [[76, 2.0], [83, 2.1], [103, 1.8], [108, 1.1], [124, 2.6], [130, 2.0], [161, 2.3], [180, 2.81], [183, 1.91], [203, 1.94], [236, 1.42], [241, 1.64], [248, 1.59], [260, 1.04], [276, 1.93], [295, 1.48], [322, 1.2], [333, 1.13], [334, 1.2], [348, 1.0], [380, 0.73], [387, 0.82], [412, 2.85], [416, 2.13], [424, 2.25], [464, 0.86], [465, 0.71], [540, 2.44], [545, 2.32], [546, 2.33]]}, {"at": "q = (0, 0, 3/4)", "percent_of_zone": 25.0, "modes_as_cm-1_and_gruneisen_parameter": [[64, 1.8], [64, 1.8], [105, 2.1], [106, 3.5], [106, 3.5], [120, 3.0], [169, 0.8], [169, 0.8], [177, 2.11], [179, 1.75], [179, 1.75], [252, -0.27], [263, 1.52], [263, 1.52], [306, 1.7], [306, 1.7], [306, 1.07], [325, 1.59], [370, 1.1], [380, 0.71], [380, 0.71], [390, 1.26], [390, 1.26], [391, 0.82], [411, 1.76], [424, 2.45], [424, 2.45], [542, 2.42], [550, 2.31], [550, 2.31]]}]}, "measured": ["The measured bulk modulus is about 188 GPa, at room temperature (quoted by Masys and Jonauskas, arXiv:1501.07722, 2015).", "The measured mean linear thermal expansion is 13.7 × 10⁻⁶/K, a mean over that range, from 298 to 1,223 K, by dilatometry, on a porous polycrystal (Yaremchenko et al., ECS Transactions, 2019).", "Measured: bulk modulus 188 GPa (powder, room-temperature measurement).", "Measured: density 7.219 g/cm³ (rhombohedral).", "Measured: density 7.212 g/cm³ (perovskite, from unit-cell volume).", "Measured: linear thermal expansion coefficient 12.5 10⁻⁶/K (rhombohedral).", "Measured: linear thermal expansion coefficient 12.3 10⁻⁶/K (298 to 1073 K, oxygen-nonstoichiometric (3-δ), may include chemical expansion).", "Measured: volume 11.25 Å³/atom (diffraction)."], "structure": {"cell": {"a": 5.484, "c": 13.116}, "sites": [["La", "6a", 0, 0, 0.25], ["Ni", "6b", 0, 0, 0], ["O", "18e", 0.446, 0, 0.25]], "relaxed_in": "r²SCAN+U (U = 2.4 eV on Ni)", "starting_structure": "a measured one from the Crystallography Open Database"}, "ground_state": {"method": "r²SCAN+U", "program": "dft", "energy_above_hull_meV_per_atom": 0, "magnetic_order": "ferromagnetic"}, "notes_on_the_results": {"notes": ["As a check, a set that samples the zone more coarsely (2 special wavevectors, in supercells of up to 20 atoms) gives a mean coefficient of 10.4 × 10⁻⁶/K and a mean Grüneisen parameter of 1.74, both at 300 K. Along an axis the two sets' coefficients differ by up to 1.1 × 10⁻⁶/K. Both sets were chosen by the learned potential PET-OMat, which gives 14.4 × 10⁻⁶/K for the mean coefficient at 300 K, on a structure that the potential relaxed and DFT didn't.", "By 1000 K its length along an axis has changed by over 1.7%, beyond which this first-order theory isn't trusted. At face value, and if the crystal stays solid, its mean coefficients in 10⁻⁶/K are 12.4 at 1000 K, 12.5 at 1300 K and an average of 11.8 from 300 to 1000 K, none of which is counted as a result.", "In the coarser set of wavevectors, the Grüneisen parameters of the groups of modes differ by up to 0.13, and their mean frequencies by up to 7%.", "Modes with a negative Grüneisen parameter cancel under 1% of what the rest adds to the mean coefficient. In the coarser set that share is 0%.", "In DFT the crystal has no imaginary mode at the wavevectors that were calculated for these numbers, near the volume that zero-point motion gives it. The electrons are smeared by 0.25 eV, which can hide an instability that comes from states near the Fermi level. The crystal is stable throughout the zone in the learned potential PET-OMat, on a structure that the potential relaxed and DFT didn't.", "A separate calculation of its harmonic spectrum, by frozen waves, found no imaginary mode at its own wavevectors.", "The remaining notes are on the crystal's structure and ground state.", "The Ni ions lie on a symmetry axis and, by a rough count from the net moment, may have their d level partly filled, and no run started from a Jahn–Teller distortion that alternates from ion to ion. So r²SCAN+U could have missed a gap that needs such a distortion, or an order of the orbitals or charges.", "The crystal comes out as a metal with its U, which suits insulators: a U favours moments, and an order of charges or orbitals that would open a gap can be missed."]}, "run_times": {"this_property": ["The learned potential PET-OMat, relaxation, and quasi-harmonic phonons in supercells (10-atom unit cell): 46 s on 4 vCPUs (AMD EPYC).", "r²SCAN+U single point, 12 runs (10 atoms, 8×8×8 k-mesh, spin-polarised): 22 to 31 s each on 4 vCPUs (AMD EPYC), summing to 5.0 min.", "r²SCAN+U single point, 96 runs (spin-polarised): from 24 s (20 atoms, 108 k-points) to 2.5 min (40 atoms, 60 k-points) on 16 vCPUs, summing to 1.7 h.", "Together these used 28 vCPU-hours."]}}